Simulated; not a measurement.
{"formula": "ZrSnSi2O7", "space_group": "C2", "property": "Bader charges", "method": {"name": "r²SCAN, with Bader's analysis of the density", "program": "our DFT code", "known_error": "In our tests on over 100 crystals, our DFT code's and VASP's mean charges of an element differed by 0.01 e in the median, and by about 0.3 e at most, in perchlorates, where our DFT code's match a calculation with all the electrons."}, "notes": ["Sites are numbered by element in the order of the structure's list, and are given only where an element's atoms differ by 0.05 e or more.", "A Bader charge is not an oxidation state: in a salt it's usually smaller, and in an alloy it also counts how the atoms share the space.", "Our own script averages the atoms' charges, and gives any maximum of the density on a bond between two like atoms of a non-metal or metalloid to those atoms.", "The values leave out spin–orbit coupling.", "The remaining notes are on the crystal's structure and ground state.", "The gap in r²SCAN is typically 20 to 30% too narrow, by our tests."], "structure": {"cell": {"a": 7.02, "b": 8.729, "c": 4.664, "beta": 100.35}, "sites": [["Zr", "2a", 0, 0, 0], ["Sn", "2a", 0, 0.3923, 0], ["Si", "4c", 0.2116, 0.6828, 0.4285], ["O", "2b", 0, 0.6304, 0.5], ["O", "4c", 0.1375, 0.1949, 0.2633], ["O", "4c", 0.1836, 0.8407, 0.2375], ["O", "4c", 0.2082, 0.0462, 0.7556]], "relaxed_in": "r²SCAN", "starting_structure": "a calculated one from the Open Quantum Materials Database"}, "values": {"mean_charges_e": {"Zr": 2.74, "Sn": 1.54, "Si": 3.33, "O": -1.56}, "charges_of_unlike_sites_e": {"O1": -1.7, "O2": -1.55, "O3": -1.54, "O4": -1.53}, "mean_basin_volumes_Å3": {"Zr": 10.4, "Sn": 19.2, "Si": 2.8, "O": 15.0}}, "ground_state": {"method": "r²SCAN", "program": "our DFT code", "energy_above_hull_meV_per_atom": 100, "magnetic_order": "none"}, "run_times": {"this_property": ["Our DFT code, r²SCAN single point with Bader charges (11 atoms, 288 k-points): 27 s on 4 vCPUs (AMD EPYC)."]}}